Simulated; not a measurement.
{"formula": "NiPdGa", "space_group": "Cm", "property": "electric field gradients and quadrupole couplings", "method": {"name": "r²SCAN", "program": "our DFT code", "known_error": "In our tests on 74 crystals, 83 quadrupole couplings of various elements lay typically 10% from the measured ones, and within 25% four times in five, though small ones can be far off."}, "notes": ["The gradients are for atoms at rest. Vzz is the tensor's principal value of largest size. A coupling is the size of eQVzz/h, for the isotope's tabulated quadrupole moment Q (Stone, IAEA, INDC(NDS)-0833, 2021). A site's number counts its element's sites in the structure's order."], "caution": "Some of these results are doubtful; see the notes after them.", "structure": {"cell": {"a": 8.023, "b": 3.8, "c": 5.285, "beta": 102.69}, "sites": [["Ni", "2a", 0, 0, 0], ["Ni", "2a", 0.3178, 0, 0.1577], ["Pd", "2a", 0.3459, 0, 0.6791], ["Pd", "2a", 0.6432, 0, 0.3562], ["Ga", "2a", 0.6775, 0, 0.8825], ["Ga", "2a", 0.9694, 0, 0.4568]], "relaxed_in": "r²SCAN", "starting_structure": "a calculated one from the Alexandria database"}, "values": {"sites": {"Ni1": {"Vzz_1e21_V_per_m2": 2.24, "asymmetry": 0.0, "isotope": "61Ni", "quadrupole_coupling_size_MHz": 8.76, "highest_NQR_line_MHz": 4.38}, "Ni2": {"Vzz_1e21_V_per_m2": -2.45, "asymmetry": 0.84, "isotope": "61Ni", "quadrupole_coupling_size_MHz": 9.61, "highest_NQR_line_MHz": 5.34}, "Pd1": {"Vzz_1e21_V_per_m2": -6.69, "asymmetry": 0.8, "isotope": "105Pd", "quadrupole_coupling_size_MHz": 107, "highest_NQR_line_MHz": 29.2}, "Pd2": {"Vzz_1e21_V_per_m2": 4.64, "asymmetry": 0.1, "isotope": "105Pd", "quadrupole_coupling_size_MHz": 74.1, "highest_NQR_line_MHz": 22.2}, "Ga1": {"Vzz_1e21_V_per_m2": 2.97, "asymmetry": 0.41, "Vzz_axis": "at 53° to its shortest bond (to Ni)", "isotope": "69Ga", "quadrupole_coupling_size_MHz": 12.3, "highest_NQR_line_MHz": 6.31}, "Ga2": {"Vzz_1e21_V_per_m2": 6.68, "asymmetry": 0.09, "Vzz_axis": "at 46° to its shortest bond (to Ni)", "isotope": "69Ga", "quadrupole_coupling_size_MHz": 27.6, "highest_NQR_line_MHz": 13.8}}}, "ground_state": {"method": "r²SCAN", "program": "our DFT code", "energy_above_hull_meV_per_atom": 63, "magnetic_order": "none"}, "notes_on_the_results": {"notes": ["By Löwdin's projections, Ga1's p orbital along the axis of Vzz holds 0.74 electrons, and the two across it 0.82 each on average; Ga2's p orbital along the axis of Vzz holds 0.69 electrons, and the two across it 0.82 each on average. These counts move charge from anions to cations, so they compare only between sites with like neighbours, and to about 0.03 electron. In our tests an imbalance of under 0.2 electron followed the gradient poorly.", "The gradient at Pd1 and Pd2 is what is left of large parts that cancel. In our repeats of gradients over 0.3 × 10²¹ V/m² that passed our other checks, our DFT code's and VASP's sizes differed by over a quarter at 3 of 36 sites of Pd and 12 of 55 of Pt.", "The gradient at Ni1 and Ni2 is less sure than the known error says. In our repeats of gradients over 0.3 × 10²¹ V/m² that passed our other checks, our DFT code's and VASP's sizes differed by over a quarter at 17 of 48 sites of Ni and 12 of 44 of Ir, against 4% of all others.", "At Ni1, Ni2, Pd1 and Pd2, a coarser mesh of k-points may change the gradient by up to a quarter, or by 0.04 × 10²¹ V/m² where it is small.", "Where the asymmetry is near 1, Vzz's sign and axis say little.", "The remaining notes are on the crystal's structure and ground state.", "Another structure of this formula, one from OQMD in space group Pnma, lies 20 meV per atom below the crystal."]}, "run_times": {"this_property": ["Our DFT code, r²SCAN single point with electric field gradients, 2 runs (6 atoms): 38 s (2,304 k-points) and 75 s (5,184 k-points) on 16 vCPUs (Intel Xeon).", "Our DFT code, r²SCAN single point (6 atoms, 1,296 k-points): 91 s on 4 vCPUs (Intel Xeon).", "Together these used 36 vCPU-minutes."]}}